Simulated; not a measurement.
{"formula": "NiPt0.25Fe0.75", "space_group": "P4/mmm", "property": "random alloy", "of": {"alloy": "NiPt1-xFex", "x": 0.75}, "method": {"name": "r²SCAN on a special quasirandom cell of 64 atoms, at 0 K and without the entropy of mixing", "program": "The DFT code, and icet 4.0 for the arrangement", "known_error": "We have no test on such alloys, and in our tests on eight alloys of two metals, the mixing energy missed the measured or fitted one by 17 meV per atom on average, and by 48 in Cu–Au."}, "notes": ["The cell's spins were started in the ferromagnetic order that was found for FeNi, but any on Pt as they lie in NiPt. No other start was tried, so a lower state may exist, and a real alloy's spins may be disordered. The mixing energy is taken from each end member's own lowest state, which for NiPt is ferromagnetic.", "In our tests on metals, r²SCAN made strong magnets' moments 14% too large on average, and gave moments to many that have no magnetic order, which can also shift a mixing energy.", "Spin–orbit coupling is left out, though it is strong on Pt, and can change or remove the moments, and with them the order and any gap.", "The distances are means over each shared site's 12 nearest atoms.", "r²SCAN puts the magnetic metals Cr, Fe and Co too low in energy beside many of their compounds, so one that has been made can seem unstable, most of all where that element is among its competing phases. In our tests, the formation energies of CoSb, Co₂P, Zr₂Co, HfCo₂, FeGe, FeSi and Cr₃Si lay about 0.1 to 0.2 eV per atom above measured ones, but those of Pt's alloys with Cr or Fe (CrPt₃, FePt, FePt₃ and Fe₃Pt) lay about as far below."], "caution": "Some of these results are doubtful; see the notes after them.", "structure": {"cell": {"a": 2.557, "c": 3.593}, "sites": [["Ni", "1a", 0, 0, 0], [{"Pt": 0.25, "Fe": 0.75}, "1d", 0.5, 0.5, 0.5]], "relaxed_in": "r²SCAN", "starting_structure": "one between the relaxed NiPt and FeNi, both begun in the structure of NiPt, which is a calculated one from the Materials Project"}, "values": {"mixing_energy_meV_per_atom": -29.2, "interaction_parameter_eV_per_shared_site": -0.312, "formation_energy_eV_per_atom": -0.141, "net_spin_moment_μB_per_atom": 1.53, "mean_sizes_of_spin_moments_in_atomic_spheres_μB": {"Ni": 0.82, "Fe": 3.07, "Pt": 0.36}, "density_g_per_cm3": 10.56, "volume_Å3_per_atom": 11.74, "volume_above_vegards_law_percent": 1.0, "mean_nearest_neighbour_distances_Å": {"Ni–Pt": 2.57, "Ni–Fe": 2.54, "Pt–Pt": 2.7, "Pt–Fe": 2.56, "Fe–Fe": 2.54}}, "ground_state": {"method": "r²SCAN", "program": "dft", "energy_above_hull_meV_per_atom": 47}, "notes_on_the_results": {"notes": ["Those differ slightly, which adds to the error of any difference between the runs, and can by itself fail a check.", "Among measured and predicted phases the hull is of FeNi3 (Pm-3m) and Fe2NiPt (P4/mmm), and lies 76 meV per atom below the end members in this structure, from which the mixing energy is taken.", "The mixing energy takes the end members on the cell's own k-points, and would be −29.0 meV per atom with them on their usual meshes. In our tests on small cells of metals, the k-points left errors of up to 4 meV per atom in the mixing energy.", "The structure is the supercell's average, in NiPt's symmetry, and the atoms lie up to 0.11 Å from its sites. A learned potential took the relaxation's first steps, and DFT finished it.", "The formation energy is relative to ferromagnetic fcc Ni, ferromagnetic bcc Fe and fcc Pt."]}, "run_times": {"this_property": ["r²SCAN single point, 14 runs: from 4 s (2 atoms, 2,592 k-points, light settings) to 17 s (8 atoms, 648 k-points, spin-polarised, light settings) on 4 vCPUs, summing to 2.7 min.", "r²SCAN relaxation, 5 runs (spin-polarised): from 12 s (2 atoms, 3,380 k-points, 5 steps) to 37 s (2 atoms, 7,514 k-points, 5 steps) on 4 vCPUs, summing to 2.1 min.", "r²SCAN relaxation (4 atoms, 3,888 k-points, spin-polarised, 7 steps): 27 s on 16 vCPUs (AMD EPYC).", "r²SCAN single point, 2 runs (spin-polarised, light settings): 7 s (2 atoms, 2,592 k-points) and 12 s (4 atoms, 1,694 k-points) on 4 vCPUs (AMD EPYC).", "r²SCAN single point with band energies (2 atoms, 7,776 k-points, bands at 648 k-points, spin-polarised): 42 s on 4 vCPUs (AMD EPYC 7R43).", "r²SCAN single point with density of states (2 atoms, 5,324 k-points, spin-polarised): 25 s on 4 vCPUs (Intel Xeon Platinum 8488C).", "r²SCAN+SOC single point with density of states (2 atoms, 5,324 k-points): 13 s on one H100 GPU.", "The learned potential PET-OMat, first guess at the structure, which DFT may not use (2 atoms): 10 s on 4 vCPUs (AMD EPYC).", "r²SCAN single point, 19 runs: from 5 s (2 atoms, 392 k-points, spin-polarised) to 73 s (2 atoms, 4,608 k-points, spin-polarised) on 4 vCPUs (AMD EPYC), summing to 5.4 min.", "r²SCAN single point, 4 runs (spin-polarised): from 6 s (8 atoms, 896 k-points, light settings) to 12 min (64 atoms, 144 k-points) on 16 vCPUs (AMD EPYC), summing to 12 min.", "r²SCAN relaxation (2 atoms, 3,920 k-points, spin-polarised, 7 steps): 20 s on 4 vCPUs (AMD EPYC).", "r²SCAN relaxation, 5 runs (spin-polarised): from 15 s (2 atoms, 8,788 k-points, 6 steps) to 6.4 min (64 atoms, 60 k-points, 4 steps) on 16 vCPUs (AMD EPYC), summing to 8.2 min.", "r²SCAN relaxation, with its SCF unconverged (4 atoms, 864 k-points, spin-polarised, 3 steps): 2.4 min on 4 vCPUs (AMD EPYC).", "r²SCAN relaxation (4 atoms, 864 k-points, spin-polarised, 15 steps): 3.8 min on 16 vCPUs (AMD EPYC).", "r²SCAN relaxation (4 atoms, 784 k-points, spin-polarised, 4 steps): 58 s on 4 vCPUs (AMD EPYC).", "r²SCAN single point with band energies (2 atoms, 8,788 k-points, bands at 748 k-points, spin-polarised): 27 s on 4 vCPUs (AMD EPYC).", "The learned potential PET-OMat, relaxations of the shaken end members, with the choice of their supercell (64 atoms): 29 s on 4 vCPUs (AMD EPYC).", "icet and the learned potential PET-OMat, search for a special quasirandom structure, and its relaxation to start DFT from (64 atoms): 42 s on 4 vCPUs (AMD EPYC).", "Together these used 7.7 vCPU-hours and 13 s of an H100.", "Of these, the runs added for a random alloy's supercell (methods run: r²SCAN, a learned potential) used 7.6 vCPU-hours.", "A calculation may also rest on runs that weren't added for it.", "Its runs, timed or not, include those on its pure end members."]}}